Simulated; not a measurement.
{"formula": "TiSnO4", "space_group": "I-4m2", "property": "Seebeck coefficient against doping and temperature", "of": {"carriers": "electrons"}, "method": {"name": "Boltzmann equation at a constant relaxation time, on r²SCAN's bands with spin–orbit coupling", "program": "The DFT code and BoltzTraP2 26.3.1", "known_error": "In our only tests with gaps over 1 eV in r²SCAN, on three oxides and TiCoSb, whose gaps reach 2.2 eV, it fell short of all 14 measured coefficients, typically by a third."}, "notes": ["BoltzTraP2 interpolated the bands from 186 k-points that symmetry leaves distinct, and misses further points near the edges by about 1 meV.", "Each mass is that of one parabolic band with as many electrons and the same conductivity or Seebeck coefficient.", "While one sign of carrier conducts, the coefficient depends on how the relaxation time changes with energy, and not on its length. The second set of values has scattering in proportion to the density of states, which in doped crystals missed measurements by more, nearly always falling short, and sometimes had the wrong sign.", "The highest power factor is sought among the dopings of 10¹⁷ to 10²¹ per cm³ that give the coefficient the carriers' own sign, and leave the Fermi level within 0.5 eV of the gap.", "Doping only moves the Fermi level in the static crystal's bands, which is crude at 10²¹ per cm³. Phonon drag and polarons are left out, and whether the crystal can be so doped or so heated isn't calculated.", "The remaining notes are on the crystal's structure and ground state.", "The gap in r²SCAN is typically 20 to 30% too narrow, by our tests."], "caution": "Some of these results are doubtful; see the notes after them.", "values": {"net_doping_per_cm3": [1e+18, 1e+19, 1e+20, 1e+21], "seebeck_coefficient_microvolt_per_K": {"300 K": [-605, -407, -209, -43], "600 K": [-665, -467, -269, -82], "900 K": [-702, -503, -305, -115]}, "seebeck_coefficient_with_scattering_by_density_of_states_microvolt_per_K": {"300 K": [-598, -400, -203, -36], "600 K": [-656, -457, -259, -68], "900 K": [-686, -488, -289, -91]}, "seebeck_coefficient_by_axis_microvolt_per_K": {"a": {"300 K": [-605, -407, -209, -43], "600 K": [-665, -467, -269, -82], "900 K": [-701, -503, -305, -114]}, "c": {"300 K": [-576, -383, -234, -146], "600 K": [-1162, -985, -795, -579], "900 K": [-1172, -974, -769, -502]}}, "conductivity_over_relaxation_time_1e18_per_ohm_m_s": {"300 K": [0.025, 0.25, 2.5, 22], "600 K": [0.023, 0.23, 2.3, 21], "900 K": [0.022, 0.22, 2.2, 19]}, "conductivity_over_relaxation_time_by_axis_1e18_per_ohm_m_s": {"a": {"300 K": [0.037, 0.37, 3.7, 33], "600 K": [0.035, 0.35, 3.5, 32], "900 K": [0.033, 0.33, 3.2, 29]}, "c": {"300 K": [6.9e-07, 6.7e-06, 5.5e-05, 0.0014], "600 K": [2.6e-06, 2.8e-05, 0.00031, 0.012], "900 K": [3.1e-05, 0.00031, 0.0034, 0.08]}}, "fermi_level_above_the_conduction_band_bottom_eV": {"300 K": [-0.13, -0.07, 0.0, 0.16], "600 K": [-0.3, -0.18, -0.05, 0.15], "900 K": [-0.48, -0.3, -0.12, 0.13]}, "conductivity_mass_in_electron_masses": {"300 K": [1.1, 1.1, 1.1, 1.3], "600 K": [1.2, 1.2, 1.2, 1.3], "900 K": [1.3, 1.3, 1.3, 1.5]}, "seebeck_mass_in_electron_masses": {"300 K": [2.4, 2.4, 2.2, 1.4], "600 K": [1.9, 1.9, 1.8, 1.4], "900 K": [1.7, 1.7, 1.6, 1.4]}, "highest_power_factor_over_relaxation_time_1e10_W_per_m_K2_s": {"300 K": 11, "600 K": 21, "900 K": 30}, "doping_at_that_power_factor_per_cm3": {"300 K": 2e+20, "600 K": 3e+20, "900 K": 5e+20}, "seebeck_coefficient_at_that_power_factor_microvolt_per_K": {"300 K": -170, "600 K": -171, "900 K": -175}, "gap_of_these_bands_eV": 2.77}, "structure": {"cell": {"a": 3.853, "c": 10.197}, "sites": [["Ti", "2a", 0, 0, 0], ["Sn", "2c", 0, 0.5, 0.25], ["O", "4e", 0, 0, 0.1954], ["O", "4f", 0, 0.5, 0.0424]], "relaxed_in": "r²SCAN", "starting_structure": "a calculated one from the Alexandria database"}, "ground_state": {"method": "r²SCAN", "program": "dft", "energy_above_hull_meV_per_atom": 82, "magnetic_order": "none"}, "notes_on_the_results": {"notes": ["The bands have a gap of 2.77 eV, against a gap of 2.77 eV without spin–orbit coupling.", "Within 0.3 eV of their bottom, the conduction bands have minima at Γ (one valley).", "The values without an axis are for grains of all orientations side by side. It can conduct under 5% as well along c as it does at best, so the coefficient there is of little use.", "The remaining notes are on the crystal's structure and ground state.", "Another structure of this formula, one from the Materials Project in space group Cmmm, lies 56 meV per atom below the crystal."]}, "run_times": {"this_property": ["r²SCAN+SOC single point with band energies, 2 runs (6 atoms, 147 k-points): 14 s (bands at 54 k-points) and 18 s (bands at 60 k-points) on 4 vCPUs (AMD EPYC).", "r²SCAN+SOC single point with band energies (6 atoms, 147 k-points, bands at 112 k-points): 8 s on 16 vCPUs (AMD EPYC).", "BoltzTraP2, band interpolation and Boltzmann transport (6 atoms, 14 bands, 186 irreducible k-points): 11 s on 4 vCPUs (AMD EPYC).", "BoltzTraP2, band interpolation and search for valleys (6 atoms, 14 bands, 186 irreducible k-points): 4 s on 4 vCPUs (AMD EPYC).", "Together these used 5.3 vCPU-minutes."]}}